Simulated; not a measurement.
{"formula": "Zn2Cr3O8", "space_group": "P6_3mc", "property": "effective masses", "method": {"name": "r²SCAN+U without spin–orbit coupling or phonons, as the bare bands' conductivity masses, averaged over each edge's carriers at 300 K", "program": "The DFT code and BoltzTraP2 26.3.1"}, "notes": ["A carrier's mass is the harmonic mean over directions.", "The distance to the next band is the least at one k-point, among the states within 0.1 eV of the edge.", "A density-of-states mass is that of one band with both spins which would hold as many carriers.", "The moments are held in their order, which a real crystal may have lost at 300 K. Another order, even of nearly the same energy, can halve or double a heavy mass.", "These masses can depend strongly on the U, and with the same U two codes differed by a quarter in one of our tests. Real carriers in such a crystal may hop as small polarons, which are left out.", "Coordinates of k are in the reciprocal axes of the conventional cell.", "The remaining notes are on the crystal's structure and ground state.", "r²SCAN+U can choose the wrong magnetic order, or give one to a crystal that really has none."], "caution": "Some of these results are doubtful; see the notes after them.", "values": {"electron_mass_mₑ": 4.6, "electron_masses_by_direction_mₑ": {"in the ab plane": 3.4, "along c": 17}, "electron_density_of_states_mass_mₑ": 7.3, "effective_density_of_conduction_states_at_300_K_per_cm3": 4.9e+20, "conduction_bottom_at": "near k = (0.35, 0.26, 0)", "distance_to_the_next_conduction_band_of_its_spin_eV": 0.0, "distance_to_the_conduction_bottom_of_the_other_spin_eV": 2.01, "hole_mass_mₑ": 5.1, "hole_masses_by_direction_mₑ": {"in the ab plane": 4.8, "along c": 6.1}, "hole_density_of_states_mass_mₑ": 9.3, "effective_density_of_valence_states_at_300_K_per_cm3": 7.1e+20, "valence_top_at": "near k = (0.4, 0, 0)", "distance_to_the_next_valence_band_of_its_spin_eV": 0.0, "distance_to_the_valence_top_of_the_other_spin_eV": 0.6}, "structure": {"cell": {"a": 5.782, "c": 9.327}, "sites": [["Zn", "2b", "1/3", "2/3", 0], ["Zn", "2b", "1/3", "2/3", 0.3973], ["Cr", "6c", 0.1626, 0.8374, 0.6811], ["O", "2a", 0, 0, 0.0719], ["O", "2b", "1/3", "2/3", 0.7913], ["O", "6c", 0.1623, 0.8377, 0.2759], ["O", "6c", 0.4813, 0.5187, 0.5617]], "relaxed_in": "r²SCAN+U (U = 1 eV on Cr)", "starting_structure": "a calculated one from the Materials Project"}, "ground_state": {"method": "r²SCAN+U", "program": "dft", "energy_above_hull_meV_per_atom": 71, "magnetic_order": "ferromagnetic"}, "notes_on_the_results": {"notes": ["HSE06 puts the conduction bottom at K, so the electrons' masses may differ from these.", "HSE06 puts the valence top at M, so the holes' masses may differ from these.", "The gap of these bands, 0.48 eV, is well under HSE06's, 1.90, but HSE06 can overstate the gaps of such compounds, so either may be the nearer.", "The real crystal may be a metal, without these band edges.", "The remaining notes are on the crystal's structure and ground state.", "In our tests on oxides of tetravalent or pentavalent Cr, so narrow a gap in r²SCAN with a U was typically a quarter of HSE06's. So it may be several times too narrow, though the only one that we could set against measurement was too wide."], "on_the_method": {"known_error": "We have no test on magnets or on bands as narrow as its electrons' and holes', whose masses depend strongly on the functional and the U, and whose real carriers often hop as small polarons."}}, "run_times": {"this_property": ["r²SCAN+U single point with band energies, 6 runs (26 atoms, 196 k-points, spin-polarised): from 25 s (bands at 2 k-points) to 2.5 min (bands at 320 k-points) on 16 vCPUs (AMD EPYC), summing to 7.3 min.", "BoltzTraP2, band interpolation and Boltzmann transport (26 atoms, 13 bands, 155 irreducible k-points): 6 s on 4 vCPUs (AMD EPYC).", "Together these used 1.9 vCPU-hours."]}}